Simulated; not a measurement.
{"formula": "La3Te2S2", "space_group": "C2/m", "property": "Bader charges", "method": {"name": "r²SCAN+rVV10, with Bader's analysis of the density", "program": "our DFT code", "known_error": "In our tests on over 100 crystals, our DFT code's and VASP's mean charges of an element differed by 0.01 e in the median, and by about 0.3 e at most, in perchlorates, where our DFT code's match a calculation with all the electrons."}, "notes": ["Sites are numbered by element in the order of the structure's list, and are given only where an element's atoms differ by 0.05 e or more.", "A Bader charge is not an oxidation state: in a salt it's usually smaller, and in an alloy it also counts how the atoms share the space.", "Our own script averages the atoms' charges, and gives any maximum of the density on a bond between two like atoms of a non-metal or metalloid to those atoms.", "Electrons between the atoms, as in an electride, count as an atom's unless the density has a maximum there.", "The values leave out spin–orbit coupling."], "structure": {"cell": {"a": 15.008, "b": 4.466, "c": 7.584, "beta": 108.64}, "sites": [["La", "2a", 0, 0, 0], ["La", "4i", 0.2401, 0, 0.7299], ["Te", "4i", 0.3907, 0, 0.1617], ["S", "4i", 0.154, 0, 0.3388]], "relaxed_in": "r²SCAN+rVV10", "starting_structure": "a calculated one from the Alexandria database"}, "values": {"mean_charges_e": {"La": 1.75, "Te": -1.3, "S": -1.33}, "charges_of_unlike_sites_e": {"La1": 1.7, "La2": 1.78}, "mean_basin_volumes_Å3": {"La": 23.3, "Te": 50.0, "S": 34.8}}, "ground_state": {"method": "r²SCAN+rVV10", "program": "our DFT code", "energy_above_hull_meV_per_atom": 97, "magnetic_order": "none"}, "run_times": {"this_property": ["Our DFT code, r²SCAN+rVV10 single point with Bader charges (7 atoms, 432 k-points): 16 s on 16 vCPUs (AMD EPYC)."]}}